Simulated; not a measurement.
{"formula": "NiBi3Te", "space_group": "P2_1/m", "property": "optical response and colour of a metal", "method": {"name": "r²SCAN+rVV10", "program": "dft", "known_error": "In our tests on 21 metals, its reflectance near 633 nm missed the measured one by 4 percentage points in the median, but by 19 to 28 in copper, TiN and AuAl₂, and in an earlier test by 38 in VN."}, "notes": ["The spectrum is that of independent particles, without local fields or spin–orbit coupling. The free electrons' damping isn't calculated, but taken as 0.1 eV. The transitions between bands are smeared by 0.1 eV, and their lifetimes, which would smooth peaks and dips, are left out.", "A reflectance is a flat surface's at normal incidence, and the colour is that of its mirror reflection in daylight. They and ε are means over polarisations. The film is free-standing and has that mean ε, and the sunlight is AM1.5G. The sphere is far smaller than the wavelength, and a value for a range is a mean over photon energy. The dip is the lowest clear local minimum from 390 to 750 nm, and its place is only rough.", "Local fields would change ε most for light polarised perpendicular to its layers.", "The lowest plasmon is taken as the first energy at which ε₁ rises through zero with an ε₂ under 2, or under 5 if that zero is sharp. The strongest peak of energy loss can lie far higher. Over 8 eV ε₁ often grazes zero, so the plasmon can be many eV wide, and another zero could have counted. Its energy hasn't been tested against measurement."], "structure": {"cell": {"a": 8.301, "b": 4.133, "c": 8.99, "beta": 114.22}, "sites": [["Ni", "2e", 0.0275, 0.25, 0.4198], ["Bi", "2e", 0.1271, 0.25, 0.1677], ["Bi", "2e", 0.1697, 0.25, 0.7654], ["Bi", "2e", 0.738, 0.25, 0.4854], ["Te", "2e", 0.5869, 0.25, 0.8096]], "relaxed_in": "r²SCAN+rVV10", "starting_structure": "a calculated one from the Alexandria database"}, "values": {"unscreened_plasma_energy_of_free_electrons_eV": 3.35, "least_unscreened_plasma_energy_over_polarisations_eV": 1.93, "polarisation_of_plasmon_and_onset": "in the direction in which the crystal conducts best", "lowest_plasmon_eV": 15.93, "interband_onset_eV": null, "reflectance_percent": {"450 nm": 57, "550 nm": 57, "633 nm": 54, "650 nm": 54}, "permittivity_at_633_nm": {"ε1": 6.3, "ε2": 26}, "dip_in_reflectance": {"wavelength_nm": 660, "reflectance_percent": 54}, "interband_ε2": {"0.5 eV": 42, "0.75 eV": 35, "1 eV": 32, "1.25 eV": 30, "1.5 eV": 28, "2 eV": 27, "3 eV": 20, "5 eV": 6.9}, "colour_CIELAB": {"L*": 80, "a*": -1, "b*": 0, "C*": 1}, "sunlight_absorbed_by_an_opaque_piece_percent": 43, "daylight_through_a_10_nm_film_percent": 17, "width_of_hyperbolic_range_eV": 0.0, "absorption_of_a_small_sphere_in_water_um2_per_um3": {"400 to 700 nm": 11, "700 to 1350 nm": 4.3}, "mean_interband_ε2_from_800_to_2500_nm": 33}, "ground_state": {"method": "r²SCAN+rVV10", "program": "dft", "energy_above_hull_meV_per_atom": 68, "magnetic_order": "none"}, "notes_on_the_results": {"notes": ["The free electrons' plasma energy is 3.35 eV (3.9 along b, 3.9 at 4° from a and 1.9 nearly perpendicular to the ab plane). The plasmon is given for light polarised in the direction in which the crystal conducts best. That polarisation's ε₁ first rises through zero at 0.57 eV, but with an ε₂ of 43 that is too damped to count as a plasmon. The lowest zero that is sharp, or has little loss, is the plasmon at 15.93 eV.", "For light polarised in the direction in which the crystal conducts best, the ε₂ of the transitions between bands is already over 1 at 0.3 eV, the lowest energy that is looked at, so no onset is given. A clear window, in which it stays under 1 just above the plasmon, is looked for only where the plasmon lies under 5 eV.", "At 633 nm, by axis, ε is 0.57 + 30i nearly perpendicular to the bc plane, 7.4 + 28i along b and 11 + 19i at 3° from c. Depending on the polarisation, the reflectance runs from 47 to 60%, a contrast of 12 points by the unrounded values.", "The absorption of a small sphere of it in water has no strong, clear peak between 0.5 and 5 eV, but rises to 69 μm² per μm³ by 5 eV. The sphere's plasmon needs ε₁ near −3.5 and a small ε₂.", "From 2.01 eV to 3.04 eV, ε₁ is negative for one polarisation and positive for another, and that is the widest of several such stretches. But to count as hyperbolic it has to be larger in size than ε₂ in both, and no such range is 0.05 eV wide. Within that stretch it comes nearest at 2.54 eV, where ε is −8.0 + 24i at 13° from a and 7.0 + 21i at 11° from c."]}, "run_times": {"this_property": ["r²SCAN+rVV10 single point with independent-particle optics (10 atoms, 210 k-points, 105-point k-mesh for the optics, 167 bands, k·p interpolation between the k-points): 50 s on 16 vCPUs (AMD EPYC)."]}}